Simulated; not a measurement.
{"formula": "Rb4PaPu3S8", "space_group": "R-3m", "property": "relaxed structure and formation energy", "method": {"name": "r²SCAN+rVV10", "program": "dft", "known_error": "On compounds of Pa to Cm in our tests, with or without rVV10, it missed over 50 measured formation enthalpies by 0.07 to 0.08 eV per atom and 147 volumes by 2.2% on average."}, "notes": ["A learned potential took the relaxation's first steps, and DFT finished it. No distortion of lower symmetry was looked for, except any that an order of spins or orbitals brings, so the crystal may be unstable against one.", "The values with spin–orbit coupling rest on a further run, with no atom moved and the spins started along c. All the others leave it out. With Pa to Cm we haven't tested the coupling's effect on the formation energy against measurement, and it can differ much between functionals and between programs.", "The hull is built from a list of measured and predicted phases of these elements, in the same method. Most of those were relaxed by a learned potential and then loosely by DFT, which in a few left the potential's cell as it was.", "In our tests the cohesive energies of Th to Cm missed by up to 1 eV per atom.", "The density takes Pu's mass number as 244.", "The states at the Fermi level are averaged over about 0.1 eV.", "A label such as Rb1 counts that element's sites, in the structure's order.", "Our list of phases has no other structure of this formula, so none was compared.", "Few compounds of Pa have been made, so a missing competing phase is likelier than usual.", "A partly filled 5f shell has several states in r²SCAN, and a calculation can end in one that is up to 0.1 eV per atom above the lowest, with another gap and another ranking of the magnetic orders.", "The moments on protactinium and plutonium are the spins alone, without the orbital moment, which opposes the spin and is usually as large or larger. The real moments on protactinium and plutonium, and their order, may be quite different, or they may vanish. With five 5f electrons plutonium's real moment is about 1 μB at most, and with six it is zero, so a larger spin here doesn't mean a larger real moment.", "Protactinium and plutonium have no stable isotopes, so this crystal is radioactive.", "r²SCAN+rVV10 can give a metal moments that are too large, or that the real one lacks, and can choose the wrong order."], "caution": "Some of these results are doubtful; see the notes after them.", "structure": {"cell": {"a": 8.328, "c": 22.739}, "sites": [["Rb", "3a", 0, 0, 0], ["Rb", "9e", 0.5, 0, 0], ["Pa", "3b", 0, 0, 0.5], ["Pu", "9d", 0.5, 0, 0.5], ["S", "6c", 0, 0, 0.2324], ["S", "18h", 0.1621, 0.8379, 0.5652]], "relaxed_in": "r²SCAN+rVV10", "before_relaxation": {"source": "a calculated one from the Alexandria database", "space_group": "R-3m", "cell": {"a": 8.277, "c": 23.02}, "sites": [["Rb", "3a", 0, 0, 0], ["Rb", "9e", 0.5, 0, 0], ["Pa", "3b", 0, 0, 0.5], ["Pu", "9d", 0.5, 0, 0.5], ["S", "6c", 0, 0, 0.2301], ["S", "18h", 0.1617, 0.8383, 0.5638]]}}, "values": {"formation_energy_eV_per_atom": -1.913, "energy_above_hull_meV_per_atom": 0, "cohesive_energy_eV_per_atom": 4.78, "band_gap_eV": 0.0, "states_at_fermi_level_per_eV_per_atom": 0.65, "unenhanced_sommerfeld_coefficient_mJ_per_K2_per_mol_of_atoms": 1.52, "density_g_per_cm3": 5.7, "volume_Å3_per_atom": 28.46, "magnetic_order": "ferromagnetic", "kind_of_order_is_decided_in_this_method": false, "net_moment_μB_per_formula_unit": 17.0, "formation_energy_with_spin_orbit_eV_per_atom": -1.892, "band_gap_with_spin_orbit_eV": 0.0, "states_at_fermi_level_with_spin_orbit_per_eV_per_atom": 0.67, "dimensions_of_bonding": 3, "is_polar": false, "nearest_neighbours_Å": {"Pa–S": 2.77, "Pu–S": 2.83, "Rb–S": 3.31}, "neighbours": {"Rb1": "6 S at 3.38 Å [RbS₆ octahedron, angles 78 to 102°]", "Rb2": "6 S (4 at 3.31 and 2 at 3.32 Å) [RbS₆ octahedron, angles 75 to 105°]", "Pa": "6 S at 2.77 Å [PaS₆ octahedron, angles 86 to 94°]", "Pu": "6 S (2 at 2.83 and 4 at 2.85 Å) [PuS₆ octahedron, angles 83 to 97°]", "S1": "3 Pu at 2.83 Å and 3 Rb at 3.32 Å", "S2": "1 Pa at 2.77 Å, 2 Pu at 2.85 Å and 3 Rb (2 at 3.31 and 1 at 3.38 Å)"}, "lowest_mixture_of_other_formulas": [{"formula": "RbPuS2", "space_group": "R-3m", "share_of_atoms": 0.5, "formation_energy_eV_per_atom": -1.953, "structure_is_by_analogy": true}, {"formula": "Rb2PaS3", "space_group": "C2/m", "share_of_atoms": 0.375, "formation_energy_eV_per_atom": -1.767, "structure_is_from": "Alexandria"}, {"formula": "PuS", "space_group": "R-3m", "share_of_atoms": 0.125, "formation_energy_eV_per_atom": -2.178, "structure_is_from": "the Materials Project"}], "energy_above_that_mixture_meV_per_atom": -2}, "notes_on_the_results": {"notes": ["Through its 6 S, Pa shares edges with 6 Pu. Through its 6 S, Pu shares edges with 2 Pa and 4 Pu. That count leaves out Rb.", "The formation energy is relative to bcc Rb, tetragonal Pa, distorted δ-Pu (not its usual form, antiferromagnetic in r²SCAN+rVV10, unlike the real metal) and orthorhombic S₈.", "The magnetic order is undecided, since the lowest states are too close to rank with confidence.", "Any gap is under 0.05 eV. Its Fermi level lies less than 0.1 eV above a gap of about 0.4 eV, with 1 electron between them for every 16 atoms. r²SCAN puts the filled 5f levels of protactinium and plutonium too high and the empty ones too low, which can close a gap, and then makes its magnetic order unreliable."]}, "run_times": {"relaxation_and_ground_state": ["The learned potential PET-OMat, first guess at the structure, which DFT may not use (16 atoms): 13 s on 4 vCPUs (Intel Xeon).", "r²SCAN+rVV10 single point (16 atoms, 25 k-points, spin-polarised): 4.0 min on 4 vCPUs (Intel Xeon).", "r²SCAN+rVV10 single point, 17 runs (spin-polarised): from 36 s (16 atoms, 100 k-points, light settings) to 14 min (64 atoms, 64 k-points, light settings) on 16 vCPUs, summing to 67 min.", "r²SCAN+rVV10 relaxation (16 atoms, 108 k-points, spin-polarised, 7 steps): 2.7 min on 16 vCPUs (AMD EPYC).", "r²SCAN+rVV10 single point with band energies, 2 runs (16 atoms, 8×8×8 k-mesh, spin-polarised): 1.8 min (bands at 65 k-points) and 2.3 min (bands at 3 k-points) on 16 vCPUs (AMD EPYC).", "r²SCAN+rVV10 single point with density of states (16 atoms, 50 k-points, 400-point k-mesh for the density of states, spin-polarised): 64 s on 16 vCPUs (AMD EPYC).", "r²SCAN+rVV10+SOC single point with density of states (16 atoms, 50 k-points, 400-point k-mesh for the density of states): 4.5 min on 16 vCPUs (AMD EPYC).", "Together these used 22 vCPU-hours."]}}